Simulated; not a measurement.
{"series": "The structure and bands of amorphous In–Ga–Zn oxides with Ga:Zn = 1:1", "what_changes": "In's share of the cations, and the rate of cooling where the members' names differ in it", "about": "These values are gathered from the members' own records, and the series may have further members that aren't given here. A pair of members is compared in the methods that have both. The methods disagree on it if two put it in opposite orders, each by more than any stated margin, and it's otherwise too close to tell if one is within that margin. Signs are counted likewise. A percentage is null where the mean size is within the margin. Agreement between methods doesn't show that they're right.", "quantities": [{"quantity": "gap, in eV", "methods_and_checks": ["Plane-wave PAW calculations in the DFT code, on periodic amorphous cells of about 72 metal atoms, which a learned potential quenched and r²SCAN relaxed. The other methods are single points there, and the nuclei are at rest. DD-PBE0 has 1/ε∞ of exact exchange, and HISS is a double range-separated hybrid. DD-RSH-CAM has Thomas and Fermi's range here, counting the d shells, which isn't fitted to ε(q) as the published method's is. Each value is from six to eight cells, which the methods share, so they can agree on a difference that is only the cells' scatter. Cells that began to crystallise were dropped, and r²SCAN aged the rest by keeping the lower forms that passing defects set off. Real films are sputtered or grown, and not quenched. The gap is from the highest filled level to the lowest empty one. The former is a localised tail state, so it isn't a Tauc gap. Before any ageing, eight cells of InGaZnO₄ that were three times as large had mean gaps at Γ 11 ± 4% narrower in r²SCAN and 7 ± 2% in HSE06 than eight of this size (with standard errors). So the gap isn't converged in size, probably since a larger cell holds a deeper tail state. Against measured films, r²SCAN's densities of InGaZnO₄, In₂O₃ and Ga₂O₃ were 2.3% off and the peaks of six bond lengths 0.9% (root mean squares), within our bars of 5 and 2%. Ten measured gaps, of eight compositions from In:Ga:Zn 1:0:1 to Ga₂O₃, were compared with the nearest of ours. On average HSE06's were 21% too narrow, which misses our bar of 15%, r²SCAN's 56%, TASK's 25% and those of G₀W₀ on r²SCAN 6%, while HISS's were 8% too wide, DD-PBE0's 9% and DD-RSH-CAM's 34%. A measured gap is an extrapolated onset, which leaves out the tail states that set these. HSE06's changes with composition were off by 18% of the measured changes (0.14 eV), within our bar of 50%. With no bar set, for InGaZnO₄ and Ga₂O₃ the root of DD-PBE0's ε∞ was 3 to 5% under the refractive index at 620 to 980 nm, and that ε∞ with the ions' part was 1 and 10% over the static permittivity. The masses and edges weren't checked."], "members": [{"member": "In:Ga:Zn = 0:1:1, cooled at 10 K/ps", "note": "r²SCAN's standard error over 8 cells is 0.07. The two DD hybrids take 1/ε∞ = 0.306.", "r²SCAN": 1.71, "TASK": 2.8, "HSE06": 2.94, "HISS": 3.86, "DD-PBE0": 4.21, "DD-RSH-CAM": 5.03, "G₀W₀ on r²SCAN": 3.6}, {"member": "In:Ga:Zn = 1:1:1, cooled at 10 K/ps", "note": "r²SCAN's standard error over 8 cells is 0.04. The two DD hybrids take 1/ε∞ = 0.276.", "r²SCAN": 1.37, "TASK": 2.33, "HSE06": 2.49, "HISS": 3.39, "DD-PBE0": 3.43, "DD-RSH-CAM": 4.22, "G₀W₀ on r²SCAN": 2.95}, {"member": "In:Ga:Zn = 2:1:1, cooled at 10 K/ps", "note": "r²SCAN's standard error over 8 cells is 0.04. The two DD hybrids take 1/ε∞ = 0.267.", "r²SCAN": 1.25, "TASK": 2.2, "HSE06": 2.33, "HISS": 3.26, "DD-PBE0": 3.19, "DD-RSH-CAM": 3.97, "G₀W₀ on r²SCAN": 2.69}, {"member": "In:Ga:Zn = 3:1:1, cooled at 10 K/ps", "note": "r²SCAN's standard error over 8 cells is 0.04. The two DD hybrids take 1/ε∞ = 0.26.", "r²SCAN": 1.16, "TASK": 2.07, "HSE06": 2.22, "HISS": 3.12, "DD-PBE0": 3.0, "DD-RSH-CAM": 3.78, "G₀W₀ on r²SCAN": 2.55}, {"member": "In:Ga:Zn = 4:1:1, cooled at 10 K/ps", "note": "r²SCAN's standard error over 7 cells is 0.04. The two DD hybrids take 1/ε∞ = 0.257.", "r²SCAN": 1.17, "TASK": 2.09, "HSE06": 2.21, "HISS": 3.11, "DD-PBE0": 2.96, "DD-RSH-CAM": 3.7, "G₀W₀ on r²SCAN": 2.52}, {"member": "In:Ga:Zn = 10:1:1, cooled at 30 K/ps", "note": "r²SCAN's standard error over 7 cells is 0.03. The two DD hybrids take 1/ε∞ = 0.25.", "r²SCAN": 1.03, "TASK": 1.93, "HSE06": 2.05, "HISS": 2.95, "DD-PBE0": 2.74, "DD-RSH-CAM": 3.49, "G₀W₀ on r²SCAN": 2.29}], "agreement": {"margin": 0.1, "all methods": {"on_each_member's_sign": {"agree": 6, "disagree": 0}, "on_each_pair's_order": {"agree": 12, "disagree": 0, "too_close_to_tell": 3}}, "TASK against r²SCAN": {"on_each_member's_sign": {"agree": 6, "disagree": 0}, "on_each_pair's_order": {"agree": 12, "disagree": 0, "too_close_to_tell": 3}, "mean_difference": 0.955, "mean_absolute_difference_as_percent_of_the_mean_size": 74.5, "mean_absolute_difference_in_changes_between_members_as_percent_of_their_mean_size": 27.5}, "HSE06 against r²SCAN": {"on_each_member's_sign": {"agree": 6, "disagree": 0}, "on_each_pair's_order": {"agree": 12, "disagree": 0, "too_close_to_tell": 3}, "mean_difference": 1.09, "mean_absolute_difference_as_percent_of_the_mean_size": 85.2, "mean_absolute_difference_in_changes_between_members_as_percent_of_their_mean_size": 31.9}, "HISS against r²SCAN": {"on_each_member's_sign": {"agree": 6, "disagree": 0}, "on_each_pair's_order": {"agree": 12, "disagree": 0, "too_close_to_tell": 3}, "mean_difference": 2.0, "mean_absolute_difference_as_percent_of_the_mean_size": 156.0, "mean_absolute_difference_in_changes_between_members_as_percent_of_their_mean_size": 35.0}, "DD-PBE0 against r²SCAN": {"on_each_member's_sign": {"agree": 6, "disagree": 0}, "on_each_pair's_order": {"agree": 12, "disagree": 0, "too_close_to_tell": 3}, "mean_difference": 1.97, "mean_absolute_difference_as_percent_of_the_mean_size": 154.0, "mean_absolute_difference_in_changes_between_members_as_percent_of_their_mean_size": 118.2}, "DD-RSH-CAM against r²SCAN": {"on_each_member's_sign": {"agree": 6, "disagree": 0}, "on_each_pair's_order": {"agree": 12, "disagree": 0, "too_close_to_tell": 3}, "mean_difference": 2.75, "mean_absolute_difference_as_percent_of_the_mean_size": 214.6, "mean_absolute_difference_in_changes_between_members_as_percent_of_their_mean_size": 130.4}, "G₀W₀ on r²SCAN against r²SCAN": {"on_each_member's_sign": {"agree": 6, "disagree": 0}, "on_each_pair's_order": {"agree": 12, "disagree": 0, "too_close_to_tell": 3}, "mean_difference": 1.49, "mean_absolute_difference_as_percent_of_the_mean_size": 115.9, "mean_absolute_difference_in_changes_between_members_as_percent_of_their_mean_size": 94.6}}}, {"quantity": "valence edge against a reference at the O atoms, in eV", "methods_and_checks": ["Plane-wave PAW calculations in the DFT code, on periodic amorphous cells of about 72 metal atoms, which a learned potential quenched and r²SCAN relaxed. The other methods are single points there, and the nuclei are at rest. DD-PBE0 has 1/ε∞ of exact exchange, and HISS is a double range-separated hybrid. DD-RSH-CAM has Thomas and Fermi's range here, counting the d shells, which isn't fitted to ε(q) as the published method's is. Each value is from six to eight cells, which the methods share, so they can agree on a difference that is only the cells' scatter. Cells that began to crystallise were dropped, and r²SCAN aged the rest by keeping the lower forms that passing defects set off. Real films are sputtered or grown, and not quenched. An edge's zero is the electrostatic potential within 0.5 Å of the O nuclei, less the free atom's, as a mean. It depends on the PAW datasets, so only changes between films in one method mean anything. Those aren't band offsets, since the zero moves with O's neighbours, as a core level does. Before any ageing, eight cells of InGaZnO₄ that were three times as large had mean gaps at Γ 11 ± 4% narrower in r²SCAN and 7 ± 2% in HSE06 than eight of this size (with standard errors). So the gap isn't converged in size, probably since a larger cell holds a deeper tail state."], "members": [{"member": "In:Ga:Zn = 0:1:1, cooled at 10 K/ps", "note": "r²SCAN's standard error over 8 cells is 0.07. The two DD hybrids take 1/ε∞ = 0.306.", "r²SCAN": -9.95, "TASK": -10.42, "HSE06": -10.83, "HISS": -11.83, "DD-PBE0": -11.66, "DD-RSH-CAM": -12.49}, {"member": "In:Ga:Zn = 1:1:1, cooled at 10 K/ps", "note": "r²SCAN's standard error over 8 cells is 0.03. The two DD hybrids take 1/ε∞ = 0.276.", "r²SCAN": -10.15, "TASK": -10.63, "HSE06": -10.97, "HISS": -11.97, "DD-PBE0": -11.57, "DD-RSH-CAM": -12.38}, {"member": "In:Ga:Zn = 2:1:1, cooled at 10 K/ps", "note": "r²SCAN's standard error over 8 cells is 0.04. The two DD hybrids take 1/ε∞ = 0.267.", "r²SCAN": -10.24, "TASK": -10.75, "HSE06": -11.04, "HISS": -12.08, "DD-PBE0": -11.58, "DD-RSH-CAM": -12.39}, {"member": "In:Ga:Zn = 3:1:1, cooled at 10 K/ps", "note": "r²SCAN's standard error over 8 cells is 0.03. The two DD hybrids take 1/ε∞ = 0.26.", "r²SCAN": -10.24, "TASK": -10.74, "HSE06": -11.04, "HISS": -12.05, "DD-PBE0": -11.52, "DD-RSH-CAM": -12.32}, {"member": "In:Ga:Zn = 4:1:1, cooled at 10 K/ps", "note": "r²SCAN's standard error over 7 cells is 0.04. The two DD hybrids take 1/ε∞ = 0.257.", "r²SCAN": -10.32, "TASK": -10.83, "HSE06": -11.09, "HISS": -12.1, "DD-PBE0": -11.55, "DD-RSH-CAM": -12.32}, {"member": "In:Ga:Zn = 10:1:1, cooled at 30 K/ps", "note": "r²SCAN's standard error over 7 cells is 0.02. The two DD hybrids take 1/ε∞ = 0.25.", "r²SCAN": -10.36, "TASK": -10.87, "HSE06": -11.13, "HISS": -12.15, "DD-PBE0": -11.54, "DD-RSH-CAM": -12.33}], "agreement": {"margin": 0.09, "all methods": {"on_each_member's_sign": {"agree": 6, "disagree": 0}, "on_each_pair's_order": {"agree": 0, "disagree": 5, "too_close_to_tell": 10}}, "TASK against r²SCAN": {"on_each_member's_sign": {"agree": 6, "disagree": 0}, "on_each_pair's_order": {"agree": 9, "disagree": 0, "too_close_to_tell": 6}, "mean_difference": -0.497, "mean_absolute_difference_as_percent_of_the_mean_size": 4.9, "mean_absolute_difference_in_changes_between_members_as_percent_of_their_mean_size": 11.7}, "HSE06 against r²SCAN": {"on_each_member's_sign": {"agree": 6, "disagree": 0}, "on_each_pair's_order": {"agree": 7, "disagree": 0, "too_close_to_tell": 8}, "mean_difference": -0.807, "mean_absolute_difference_as_percent_of_the_mean_size": 7.9, "mean_absolute_difference_in_changes_between_members_as_percent_of_their_mean_size": 27.3}, "HISS against r²SCAN": {"on_each_member's_sign": {"agree": 6, "disagree": 0}, "on_each_pair's_order": {"agree": 8, "disagree": 0, "too_close_to_tell": 7}, "mean_difference": -1.82, "mean_absolute_difference_as_percent_of_the_mean_size": 17.8, "mean_absolute_difference_in_changes_between_members_as_percent_of_their_mean_size": 25.8}, "DD-PBE0 against r²SCAN": {"on_each_member's_sign": {"agree": 6, "disagree": 0}, "on_each_pair's_order": {"agree": 0, "disagree": 3, "too_close_to_tell": 12}, "mean_difference": -1.36, "mean_absolute_difference_as_percent_of_the_mean_size": 13.3, "mean_absolute_difference_in_changes_between_members_as_percent_of_their_mean_size": 128.1}, "DD-RSH-CAM against r²SCAN": {"on_each_member's_sign": {"agree": 6, "disagree": 0}, "on_each_pair's_order": {"agree": 0, "disagree": 5, "too_close_to_tell": 10}, "mean_difference": -2.16, "mean_absolute_difference_as_percent_of_the_mean_size": 21.2, "mean_absolute_difference_in_changes_between_members_as_percent_of_their_mean_size": 141.0}}}, {"quantity": "conduction edge against a reference at the O atoms, in eV", "methods_and_checks": ["Plane-wave PAW calculations in the DFT code, on periodic amorphous cells of about 72 metal atoms, which a learned potential quenched and r²SCAN relaxed. The other methods are single points there, and the nuclei are at rest. DD-PBE0 has 1/ε∞ of exact exchange, and HISS is a double range-separated hybrid. DD-RSH-CAM has Thomas and Fermi's range here, counting the d shells, which isn't fitted to ε(q) as the published method's is. Each value is from six to eight cells, which the methods share, so they can agree on a difference that is only the cells' scatter. Cells that began to crystallise were dropped, and r²SCAN aged the rest by keeping the lower forms that passing defects set off. Real films are sputtered or grown, and not quenched. An edge's zero is the electrostatic potential within 0.5 Å of the O nuclei, less the free atom's, as a mean. It depends on the PAW datasets, so only changes between films in one method mean anything. Those aren't band offsets, since the zero moves with O's neighbours, as a core level does."], "members": [{"member": "In:Ga:Zn = 0:1:1, cooled at 10 K/ps", "note": "r²SCAN's standard error over 8 cells is 0.007. The two DD hybrids take 1/ε∞ = 0.306.", "r²SCAN": -8.24, "TASK": -7.62, "HSE06": -7.89, "HISS": -7.97, "DD-PBE0": -7.45, "DD-RSH-CAM": -7.46}, {"member": "In:Ga:Zn = 1:1:1, cooled at 10 K/ps", "note": "r²SCAN's standard error over 8 cells is 0.01. The two DD hybrids take 1/ε∞ = 0.276.", "r²SCAN": -8.77, "TASK": -8.3, "HSE06": -8.48, "HISS": -8.58, "DD-PBE0": -8.13, "DD-RSH-CAM": -8.16}, {"member": "In:Ga:Zn = 2:1:1, cooled at 10 K/ps", "note": "r²SCAN's standard error over 8 cells is 0.008. The two DD hybrids take 1/ε∞ = 0.267.", "r²SCAN": -8.98, "TASK": -8.55, "HSE06": -8.71, "HISS": -8.82, "DD-PBE0": -8.39, "DD-RSH-CAM": -8.42}, {"member": "In:Ga:Zn = 3:1:1, cooled at 10 K/ps", "note": "r²SCAN's standard error over 8 cells is 0.01. The two DD hybrids take 1/ε∞ = 0.26.", "r²SCAN": -9.08, "TASK": -8.67, "HSE06": -8.82, "HISS": -8.93, "DD-PBE0": -8.51, "DD-RSH-CAM": -8.54}, {"member": "In:Ga:Zn = 4:1:1, cooled at 10 K/ps", "note": "r²SCAN's standard error over 7 cells is 0.008. The two DD hybrids take 1/ε∞ = 0.257.", "r²SCAN": -9.14, "TASK": -8.74, "HSE06": -8.88, "HISS": -9.0, "DD-PBE0": -8.59, "DD-RSH-CAM": -8.62}, {"member": "In:Ga:Zn = 10:1:1, cooled at 30 K/ps", "note": "r²SCAN's standard error over 7 cells is 0.01. The two DD hybrids take 1/ε∞ = 0.25.", "r²SCAN": -9.32, "TASK": -8.94, "HSE06": -9.08, "HISS": -9.2, "DD-PBE0": -8.8, "DD-RSH-CAM": -8.83}], "agreement": {"margin": 0.03, "all methods": {"on_each_member's_sign": {"agree": 6, "disagree": 0}, "on_each_pair's_order": {"agree": 15, "disagree": 0}}, "TASK against r²SCAN": {"on_each_member's_sign": {"agree": 6, "disagree": 0}, "on_each_pair's_order": {"agree": 15, "disagree": 0}, "mean_difference": 0.452, "mean_absolute_difference_as_percent_of_the_mean_size": 5.1, "mean_absolute_difference_in_changes_between_members_as_percent_of_their_mean_size": 21.6}, "HSE06 against r²SCAN": {"on_each_member's_sign": {"agree": 6, "disagree": 0}, "on_each_pair's_order": {"agree": 15, "disagree": 0}, "mean_difference": 0.278, "mean_absolute_difference_as_percent_of_the_mean_size": 3.1, "mean_absolute_difference_in_changes_between_members_as_percent_of_their_mean_size": 9.8}, "HISS against r²SCAN": {"on_each_member's_sign": {"agree": 6, "disagree": 0}, "on_each_pair's_order": {"agree": 15, "disagree": 0}, "mean_difference": 0.172, "mean_absolute_difference_as_percent_of_the_mean_size": 1.9, "mean_absolute_difference_in_changes_between_members_as_percent_of_their_mean_size": 13.8}, "DD-PBE0 against r²SCAN": {"on_each_member's_sign": {"agree": 6, "disagree": 0}, "on_each_pair's_order": {"agree": 15, "disagree": 0}, "mean_difference": 0.61, "mean_absolute_difference_as_percent_of_the_mean_size": 6.8, "mean_absolute_difference_in_changes_between_members_as_percent_of_their_mean_size": 24.8}, "DD-RSH-CAM against r²SCAN": {"on_each_member's_sign": {"agree": 6, "disagree": 0}, "on_each_pair's_order": {"agree": 15, "disagree": 0}, "mean_difference": 0.583, "mean_absolute_difference_as_percent_of_the_mean_size": 6.5, "mean_absolute_difference_in_changes_between_members_as_percent_of_their_mean_size": 26.3}}}, {"quantity": "electron's effective mass, in m₀", "methods_and_checks": ["Plane-wave PAW calculations in the DFT code, on periodic amorphous cells of about 72 metal atoms, which a learned potential quenched and r²SCAN relaxed. The other methods are single points there, and the nuclei are at rest. Each value is from six to eight cells, which the methods share, so they can agree on a difference that is only the cells' scatter. Cells that began to crystallise were dropped, and r²SCAN aged the rest by keeping the lower forms that passing defects set off. Real films are sputtered or grown, and not quenched. The mass is the mean of three at the conduction band's minimum, with no carriers."], "members": [{"member": "In:Ga:Zn = 0:1:1, cooled at 10 K/ps", "note": "r²SCAN's standard error over 8 cells is 0.002.", "r²SCAN": 0.27, "TASK": 0.326, "HSE06": 0.295}, {"member": "In:Ga:Zn = 1:1:1, cooled at 10 K/ps", "note": "r²SCAN's standard error over 8 cells is 0.001.", "r²SCAN": 0.235, "TASK": 0.292, "HSE06": 0.261}, {"member": "In:Ga:Zn = 2:1:1, cooled at 10 K/ps", "note": "r²SCAN's standard error over 8 cells is 0.001.", "r²SCAN": 0.222, "TASK": 0.277, "HSE06": 0.247}, {"member": "In:Ga:Zn = 3:1:1, cooled at 10 K/ps", "note": "r²SCAN's standard error over 8 cells is 0.002.", "r²SCAN": 0.213, "TASK": 0.266, "HSE06": 0.238}, {"member": "In:Ga:Zn = 4:1:1, cooled at 10 K/ps", "note": "r²SCAN's standard error over 7 cells is 0.001.", "r²SCAN": 0.211, "TASK": 0.263, "HSE06": 0.235}, {"member": "In:Ga:Zn = 10:1:1, cooled at 30 K/ps", "note": "r²SCAN's standard error over 7 cells is 0.002.", "r²SCAN": 0.2, "TASK": 0.251, "HSE06": 0.224}], "agreement": {"margin": 0.004, "all methods": {"on_each_member's_sign": {"agree": 6, "disagree": 0}, "on_each_pair's_order": {"agree": 14, "disagree": 0, "too_close_to_tell": 1}}, "TASK against r²SCAN": {"on_each_member's_sign": {"agree": 6, "disagree": 0}, "on_each_pair's_order": {"agree": 14, "disagree": 0, "too_close_to_tell": 1}, "mean_difference": 0.054, "mean_absolute_difference_as_percent_of_the_mean_size": 24.0, "mean_absolute_difference_in_changes_between_members_as_percent_of_their_mean_size": 10.2}, "HSE06 against r²SCAN": {"on_each_member's_sign": {"agree": 6, "disagree": 0}, "on_each_pair's_order": {"agree": 14, "disagree": 0, "too_close_to_tell": 1}, "mean_difference": 0.0248, "mean_absolute_difference_as_percent_of_the_mean_size": 11.0, "mean_absolute_difference_in_changes_between_members_as_percent_of_their_mean_size": 3.0}}}, {"quantity": "optical permittivity ε∞", "methods_and_checks": ["Plane-wave PAW calculations in the DFT code, on periodic amorphous cells of about 72 metal atoms, which a learned potential quenched and r²SCAN relaxed. The other methods are single points there, and the nuclei are at rest. Each value is from six to eight cells, which the methods share, so they can agree on a difference that is only the cells' scatter. Cells that began to crystallise were dropped, and r²SCAN aged the rest by keeping the lower forms that passing defects set off. Real films are sputtered or grown, and not quenched. DD-PBE0's share of exact exchange is here 1.11 over r²SCAN's ε∞ of the cell."], "members": [{"member": "In:Ga:Zn = 0:1:1, cooled at 10 K/ps", "note": "r²SCAN's standard error over 8 cells is 0.02.", "r²SCAN": 3.67, "DD-PBE0": 3.27}, {"member": "In:Ga:Zn = 1:1:1, cooled at 10 K/ps", "note": "r²SCAN's standard error over 8 cells is 0.02.", "r²SCAN": 4.03, "DD-PBE0": 3.62}, {"member": "In:Ga:Zn = 2:1:1, cooled at 10 K/ps", "note": "r²SCAN's standard error over 8 cells is 0.02.", "r²SCAN": 4.17, "DD-PBE0": 3.75}, {"member": "In:Ga:Zn = 3:1:1, cooled at 10 K/ps", "note": "r²SCAN's standard error over 8 cells is 0.02.", "r²SCAN": 4.26, "DD-PBE0": 3.85}, {"member": "In:Ga:Zn = 4:1:1, cooled at 10 K/ps", "note": "r²SCAN's standard error over 7 cells is 0.02.", "r²SCAN": 4.29, "DD-PBE0": 3.89}, {"member": "In:Ga:Zn = 10:1:1, cooled at 30 K/ps", "note": "r²SCAN's standard error over 7 cells is 0.02.", "r²SCAN": 4.41, "DD-PBE0": 4.0}], "agreement": {"margin": 0.05, "DD-PBE0 against r²SCAN": {"on_each_member's_sign": {"agree": 6, "disagree": 0}, "on_each_pair's_order": {"agree": 14, "disagree": 0, "too_close_to_tell": 1}, "mean_difference": -0.408, "mean_absolute_difference_as_percent_of_the_mean_size": 9.9, "mean_absolute_difference_in_changes_between_members_as_percent_of_their_mean_size": 2.8}}}, {"quantity": "ions' part of the static permittivity", "methods_and_checks": ["Plane-wave PAW calculations in the DFT code, on periodic amorphous cells of about 72 metal atoms, which a learned potential quenched and r²SCAN relaxed. The other methods are single points there, and the nuclei are at rest. Each value is from six to eight cells, which the methods share, so they can agree on a difference that is only the cells' scatter. Cells that began to crystallise were dropped, and r²SCAN aged the rest by keeping the lower forms that passing defects set off. Real films are sputtered or grown, and not quenched. The ions' part is harmonic and at fixed strain, and one soft mode can raise it greatly, so a film's is its cells' median."], "members": [{"member": "In:Ga:Zn = 0:1:1, cooled at 10 K/ps", "note": "r²SCAN's standard error over 8 cells is 0.3.", "r²SCAN": 7.5}, {"member": "In:Ga:Zn = 1:1:1, cooled at 10 K/ps", "note": "r²SCAN's standard error over 8 cells is 0.3.", "r²SCAN": 9.5}, {"member": "In:Ga:Zn = 2:1:1, cooled at 10 K/ps", "note": "r²SCAN's standard error over 8 cells is 1.", "r²SCAN": 10.0}, {"member": "In:Ga:Zn = 3:1:1, cooled at 10 K/ps", "note": "r²SCAN's standard error over 8 cells is 0.3.", "r²SCAN": 10.1}, {"member": "In:Ga:Zn = 4:1:1, cooled at 10 K/ps", "note": "r²SCAN's standard error over 7 cells is 0.4.", "r²SCAN": 10.1}, {"member": "In:Ga:Zn = 10:1:1, cooled at 30 K/ps", "note": "r²SCAN's standard error over 7 cells is 0.3.", "r²SCAN": 10.6}]}, {"quantity": "density, in g/cm³", "methods_and_checks": ["Plane-wave PAW calculations in the DFT code, on periodic amorphous cells of about 72 metal atoms, which a learned potential quenched and r²SCAN relaxed. The other methods are single points there, and the nuclei are at rest. Each value is from six to eight cells, which the methods share, so they can agree on a difference that is only the cells' scatter. Cells that began to crystallise were dropped, and r²SCAN aged the rest by keeping the lower forms that passing defects set off. Real films are sputtered or grown, and not quenched."], "members": [{"member": "In:Ga:Zn = 0:1:1, cooled at 10 K/ps", "note": "r²SCAN's standard error over 8 cells is 0.03.", "r²SCAN": 5.17}, {"member": "In:Ga:Zn = 1:1:1, cooled at 10 K/ps", "note": "r²SCAN's standard error over 8 cells is 0.03.", "r²SCAN": 5.84}, {"member": "In:Ga:Zn = 2:1:1, cooled at 10 K/ps", "note": "r²SCAN's standard error over 8 cells is 0.04.", "r²SCAN": 6.1}, {"member": "In:Ga:Zn = 3:1:1, cooled at 10 K/ps", "note": "r²SCAN's standard error over 8 cells is 0.03.", "r²SCAN": 6.27}, {"member": "In:Ga:Zn = 4:1:1, cooled at 10 K/ps", "note": "r²SCAN's standard error over 7 cells is 0.04.", "r²SCAN": 6.37}, {"member": "In:Ga:Zn = 10:1:1, cooled at 30 K/ps", "note": "r²SCAN's standard error over 7 cells is 0.03.", "r²SCAN": 6.57}]}, {"quantity": "mean Ga–O bond, in Å", "methods_and_checks": ["Plane-wave PAW calculations in the DFT code, on periodic amorphous cells of about 72 metal atoms, which a learned potential quenched and r²SCAN relaxed. The other methods are single points there, and the nuclei are at rest. Each value is from six to eight cells, which the methods share, so they can agree on a difference that is only the cells' scatter. Cells that began to crystallise were dropped, and r²SCAN aged the rest by keeping the lower forms that passing defects set off. Real films are sputtered or grown, and not quenched. A metal atom is bonded to each O within 2.65 Å for In, 2.4 for Ga and 2.5 for Zn."], "members": [{"member": "In:Ga:Zn = 0:1:1, cooled at 10 K/ps", "note": "r²SCAN's standard error over 8 cells is 0.002.", "r²SCAN": 1.874}, {"member": "In:Ga:Zn = 1:1:1, cooled at 10 K/ps", "note": "r²SCAN's standard error over 8 cells is 0.005.", "r²SCAN": 1.89}, {"member": "In:Ga:Zn = 2:1:1, cooled at 10 K/ps", "note": "r²SCAN's standard error over 8 cells is 0.006.", "r²SCAN": 1.893}, {"member": "In:Ga:Zn = 3:1:1, cooled at 10 K/ps", "note": "r²SCAN's standard error over 8 cells is 0.007.", "r²SCAN": 1.9}, {"member": "In:Ga:Zn = 4:1:1, cooled at 10 K/ps", "note": "r²SCAN's standard error over 7 cells is 0.01.", "r²SCAN": 1.909}, {"member": "In:Ga:Zn = 10:1:1, cooled at 30 K/ps", "note": "r²SCAN's standard error over 7 cells is 0.01.", "r²SCAN": 1.891}]}, {"quantity": "mean Zn–O bond, in Å", "methods_and_checks": ["Plane-wave PAW calculations in the DFT code, on periodic amorphous cells of about 72 metal atoms, which a learned potential quenched and r²SCAN relaxed. The other methods are single points there, and the nuclei are at rest. Each value is from six to eight cells, which the methods share, so they can agree on a difference that is only the cells' scatter. Cells that began to crystallise were dropped, and r²SCAN aged the rest by keeping the lower forms that passing defects set off. Real films are sputtered or grown, and not quenched. A metal atom is bonded to each O within 2.65 Å for In, 2.4 for Ga and 2.5 for Zn."], "members": [{"member": "In:Ga:Zn = 0:1:1, cooled at 10 K/ps", "note": "r²SCAN's standard error over 8 cells is 0.003.", "r²SCAN": 2.006}, {"member": "In:Ga:Zn = 1:1:1, cooled at 10 K/ps", "note": "r²SCAN's standard error over 8 cells is 0.006.", "r²SCAN": 2.019}, {"member": "In:Ga:Zn = 2:1:1, cooled at 10 K/ps", "note": "r²SCAN's standard error over 8 cells is 0.005.", "r²SCAN": 2.011}, {"member": "In:Ga:Zn = 3:1:1, cooled at 10 K/ps", "note": "r²SCAN's standard error over 8 cells is 0.007.", "r²SCAN": 2.007}, {"member": "In:Ga:Zn = 4:1:1, cooled at 10 K/ps", "note": "r²SCAN's standard error over 7 cells is 0.007.", "r²SCAN": 2.029}, {"member": "In:Ga:Zn = 10:1:1, cooled at 30 K/ps", "note": "r²SCAN's standard error over 7 cells is 0.006.", "r²SCAN": 2.023}]}, {"quantity": "mean number of bonds of Ga", "methods_and_checks": ["Plane-wave PAW calculations in the DFT code, on periodic amorphous cells of about 72 metal atoms, which a learned potential quenched and r²SCAN relaxed. The other methods are single points there, and the nuclei are at rest. Each value is from six to eight cells, which the methods share, so they can agree on a difference that is only the cells' scatter. Cells that began to crystallise were dropped, and r²SCAN aged the rest by keeping the lower forms that passing defects set off. Real films are sputtered or grown, and not quenched. A metal atom is bonded to each O within 2.65 Å for In, 2.4 for Ga and 2.5 for Zn."], "members": [{"member": "In:Ga:Zn = 0:1:1, cooled at 10 K/ps", "note": "r²SCAN's standard error over 8 cells is 0.02.", "r²SCAN": 4.19}, {"member": "In:Ga:Zn = 1:1:1, cooled at 10 K/ps", "note": "r²SCAN's standard error over 8 cells is 0.06.", "r²SCAN": 4.34}, {"member": "In:Ga:Zn = 2:1:1, cooled at 10 K/ps", "note": "r²SCAN's standard error over 8 cells is 0.05.", "r²SCAN": 4.33}, {"member": "In:Ga:Zn = 3:1:1, cooled at 10 K/ps", "note": "r²SCAN's standard error over 8 cells is 0.07.", "r²SCAN": 4.41}, {"member": "In:Ga:Zn = 4:1:1, cooled at 10 K/ps", "note": "r²SCAN's standard error over 7 cells is 0.1.", "r²SCAN": 4.51}, {"member": "In:Ga:Zn = 10:1:1, cooled at 30 K/ps", "note": "r²SCAN's standard error over 7 cells is 0.1.", "r²SCAN": 4.4}]}, {"quantity": "mean number of bonds of Zn", "methods_and_checks": ["Plane-wave PAW calculations in the DFT code, on periodic amorphous cells of about 72 metal atoms, which a learned potential quenched and r²SCAN relaxed. The other methods are single points there, and the nuclei are at rest. Each value is from six to eight cells, which the methods share, so they can agree on a difference that is only the cells' scatter. Cells that began to crystallise were dropped, and r²SCAN aged the rest by keeping the lower forms that passing defects set off. Real films are sputtered or grown, and not quenched. A metal atom is bonded to each O within 2.65 Å for In, 2.4 for Ga and 2.5 for Zn."], "members": [{"member": "In:Ga:Zn = 0:1:1, cooled at 10 K/ps", "note": "r²SCAN's standard error over 8 cells is 0.03.", "r²SCAN": 4.15}, {"member": "In:Ga:Zn = 1:1:1, cooled at 10 K/ps", "note": "r²SCAN's standard error over 8 cells is 0.06.", "r²SCAN": 4.27}, {"member": "In:Ga:Zn = 2:1:1, cooled at 10 K/ps", "note": "r²SCAN's standard error over 8 cells is 0.03.", "r²SCAN": 4.19}, {"member": "In:Ga:Zn = 3:1:1, cooled at 10 K/ps", "note": "r²SCAN's standard error over 8 cells is 0.06.", "r²SCAN": 4.17}, {"member": "In:Ga:Zn = 4:1:1, cooled at 10 K/ps", "note": "r²SCAN's standard error over 7 cells is 0.05.", "r²SCAN": 4.32}, {"member": "In:Ga:Zn = 10:1:1, cooled at 30 K/ps", "note": "r²SCAN's standard error over 7 cells is 0.06.", "r²SCAN": 4.33}]}, {"quantity": "mean number of bonds of O", "methods_and_checks": ["Plane-wave PAW calculations in the DFT code, on periodic amorphous cells of about 72 metal atoms, which a learned potential quenched and r²SCAN relaxed. The other methods are single points there, and the nuclei are at rest. Each value is from six to eight cells, which the methods share, so they can agree on a difference that is only the cells' scatter. Cells that began to crystallise were dropped, and r²SCAN aged the rest by keeping the lower forms that passing defects set off. Real films are sputtered or grown, and not quenched. A metal atom is bonded to each O within 2.65 Å for In, 2.4 for Ga and 2.5 for Zn."], "members": [{"member": "In:Ga:Zn = 0:1:1, cooled at 10 K/ps", "note": "r²SCAN's standard error over 8 cells is 0.01.", "r²SCAN": 3.33}, {"member": "In:Ga:Zn = 1:1:1, cooled at 10 K/ps", "note": "r²SCAN's standard error over 8 cells is 0.03.", "r²SCAN": 3.52}, {"member": "In:Ga:Zn = 2:1:1, cooled at 10 K/ps", "note": "r²SCAN's standard error over 8 cells is 0.03.", "r²SCAN": 3.54}, {"member": "In:Ga:Zn = 3:1:1, cooled at 10 K/ps", "note": "r²SCAN's standard error over 8 cells is 0.02.", "r²SCAN": 3.59}, {"member": "In:Ga:Zn = 4:1:1, cooled at 10 K/ps", "note": "r²SCAN's standard error over 7 cells is 0.03.", "r²SCAN": 3.64}, {"member": "In:Ga:Zn = 10:1:1, cooled at 30 K/ps", "note": "r²SCAN's standard error over 7 cells is 0.01.", "r²SCAN": 3.65}]}, {"quantity": "mean In–O bond, in Å", "methods_and_checks": ["Plane-wave PAW calculations in the DFT code, on periodic amorphous cells of about 72 metal atoms, which a learned potential quenched and r²SCAN relaxed. The other methods are single points there, and the nuclei are at rest. Each value is from six to eight cells, which the methods share, so they can agree on a difference that is only the cells' scatter. Cells that began to crystallise were dropped, and r²SCAN aged the rest by keeping the lower forms that passing defects set off. Real films are sputtered or grown, and not quenched. A metal atom is bonded to each O within 2.65 Å for In, 2.4 for Ga and 2.5 for Zn."], "members": [{"member": "In:Ga:Zn = 1:1:1, cooled at 10 K/ps", "note": "r²SCAN's standard error over 8 cells is 0.003.", "r²SCAN": 2.178}, {"member": "In:Ga:Zn = 2:1:1, cooled at 10 K/ps", "note": "r²SCAN's standard error over 8 cells is 0.004.", "r²SCAN": 2.18}, {"member": "In:Ga:Zn = 3:1:1, cooled at 10 K/ps", "note": "r²SCAN's standard error over 8 cells is 0.002.", "r²SCAN": 2.182}, {"member": "In:Ga:Zn = 4:1:1, cooled at 10 K/ps", "note": "r²SCAN's standard error over 7 cells is 0.003.", "r²SCAN": 2.181}, {"member": "In:Ga:Zn = 10:1:1, cooled at 30 K/ps", "note": "r²SCAN's standard error over 7 cells is 0.001.", "r²SCAN": 2.181}]}, {"quantity": "mean number of bonds of In", "methods_and_checks": ["Plane-wave PAW calculations in the DFT code, on periodic amorphous cells of about 72 metal atoms, which a learned potential quenched and r²SCAN relaxed. The other methods are single points there, and the nuclei are at rest. Each value is from six to eight cells, which the methods share, so they can agree on a difference that is only the cells' scatter. Cells that began to crystallise were dropped, and r²SCAN aged the rest by keeping the lower forms that passing defects set off. Real films are sputtered or grown, and not quenched. A metal atom is bonded to each O within 2.65 Å for In, 2.4 for Ga and 2.5 for Zn."], "members": [{"member": "In:Ga:Zn = 1:1:1, cooled at 10 K/ps", "note": "r²SCAN's standard error over 8 cells is 0.04.", "r²SCAN": 5.47}, {"member": "In:Ga:Zn = 2:1:1, cooled at 10 K/ps", "note": "r²SCAN's standard error over 8 cells is 0.06.", "r²SCAN": 5.49}, {"member": "In:Ga:Zn = 3:1:1, cooled at 10 K/ps", "note": "r²SCAN's standard error over 8 cells is 0.02.", "r²SCAN": 5.52}, {"member": "In:Ga:Zn = 4:1:1, cooled at 10 K/ps", "note": "r²SCAN's standard error over 7 cells is 0.04.", "r²SCAN": 5.53}, {"member": "In:Ga:Zn = 10:1:1, cooled at 30 K/ps", "note": "r²SCAN's standard error over 7 cells is 0.01.", "r²SCAN": 5.51}]}]}